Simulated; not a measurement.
{"formula": "NiPdSi2", "space_group": "Pmc2_1", "property": "surface energy and work function", "of": {"face": "(0 1 0)", "termination": "Pd, with Si at 0.76 Å beneath it as cut"}, "method": {"name": "r²SCAN on a slab", "program": "dft", "known_error": "In our r²SCAN tests, work functions were 0.2 eV too low on average and up to 0.7 (37 faces of 16 crystals), and five elements' mean surface energies within 21% of measurement; compounds' are untested."}, "notes": ["The surface stress is rough: in our test on one face of a metal, it went from 0.8 to 1.9 N/m with the mesh and the thickness.", "The cut breaks 33.2 Pd–Si (2.47 to 2.62 Å) and 11.1 Pd–Pd (2.80 Å) bonds per nm², for the two new faces together.", "The slab is bare and stoichiometric. A learned potential (PET-OMat) chose its cut and starting positions, from which r²SCAN relaxed it. A reconstruction may have been missed, and no other thickness was tried."], "values": {"surface_energy_J_per_m2": 1.89, "work_function_eV": 4.3, "tensile_surface_stress_averaged_over_directions_N_per_m": 2.3, "outer_atoms_move_out_from_slab_middle_A": {"Pd": -0.21}}, "structure": {"cell": {"a": 3.366, "b": 5.888, "c": 5.375}, "sites": [["Ni", "2a", 0, 0.0548, 0], ["Pd", "2b", 0.5, 0.4339, 0.0076], ["Si", "2a", 0, 0.3046, 0.3309], ["Si", "2b", 0.5, 0.1519, 0.6854]], "relaxed_in": "r²SCAN", "starting_structure": "a calculated one from the Materials Project", "slab": {"atoms": 24, "thickness_A": 17.7, "surface_cell": {"a": 3.37, "b": 5.38, "gamma": 90.0}}}, "ground_state": {"method": "r²SCAN", "program": "dft", "energy_above_hull_meV_per_atom": 29, "magnetic_order": "none"}, "run_times": {"this_property": ["The learned potential PET-OMat, first guess at the structure, which DFT may not use (8 atoms): 10 s on 4 vCPUs (AMD EPYC).", "The learned potential PET-OMat, screening and relaxations of candidate slabs, 3 runs (at most 112 atoms): from 55 s (1 face) to 3.7 min (14 faces) on 16 vCPUs, summing to 5.7 min.", "r²SCAN relaxation in a fixed cell, 4 runs (cell with vacuum): from 36 s (24 atoms, 77 k-points, 4 steps) to 97 s (48 atoms, 42 k-points, 6 steps) on 16 vCPUs (AMD EPYC), summing to 4.0 min.", "r²SCAN single point, 7 runs: from 26 s (8 atoms, 2,244 k-points) to 1.9 min (48 atoms, 90 k-points, cell with vacuum) on 16 vCPUs (AMD EPYC), summing to 6.1 min.", "r²SCAN single point (8 atoms, 2,024 k-points): 93 s on 4 vCPUs (Intel Xeon 6975P-C).", "Together these used 4.3 vCPU-hours.", "These runs were for 4 cuts of its faces together."]}}